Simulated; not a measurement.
{"material": "amorphous In₅₃Sn₃₃Ga₁₄ oxide", "family": "amorphous oxide semiconductors", "design": {"base": "In", "second": "Sn", "second_percent": 33, "third": "Ga", "third_percent": 14, "fourth": null, "fourth_percent": 0}, "nominal_atomic_percent": {"Ga": 5.25, "In": 19.89, "O": 62.48, "Sn": 12.38}, "method": "One cell of this glass, which learned potentials quenched from the melt and DFT then relaxed. One cell's values scatter about the glass's. Springs kept the hot anions from pairing. So fast a quench leaves more disorder than a real glass has, and the composition may really crystallise or unmix. VASP then calculated the cells in r²SCAN+rVV10 at one k-point, without spin. A cell counts as relaxed if no force is over 0.15 eV/Å. A learned potential proposes how the ions follow a strain or a field, and directions in which it slides are pinned. That can leave one cell's modulus a fifth too high. The moduli are Voigt's averages, an upper bound. Neighbours are counted within 1.32 times the cation's usual distance to its three nearest anions, and their means are over the cations. The mean bond length averages each kind of bond's median. The formation energy is from the elements' crystals and molecules, whose runs had their own cutoff and k-meshes, with no correction. The electrons' responses are plain r²SCAN's. The spectrum is of independent electrons on a finer mesh, with the empty bands raised by HSE06's shift. Tauc's line is fitted where α is 30,000 to 200,000 per cm, and no gap is given where it ends well below the cells' lowest transitions. The index is at 633 nm, from ε∞ in a finite field, with that spectrum's dispersion.", "check_against_measurements": {"summary": "Against measurements on dense films and bulk glasses of oxides and oxynitrides, this method's mean error, and its root-mean-square error in a change, were: density 1% low and 5% (45 cases); Young's modulus 18% low and 21% (29 cases); index 1% high and 3% (34 cases); dielectric constant κ 3% low and 37% (76 cases); Tauc gap 13% low and 23% (31 cases, and 1 with no value). Over amorphous materials of all sorts, they were 1% high and 2% for 50 bond lengths, and 1% high and 13% for 53 coordination numbers. No formation energy or thermal conductivity was compared.", "properties": {"density": {"bar": "met", "least_change_taken_as_resolved": "12%"}, "Young's modulus": {"bar": "missed, with an error in a change of 21% (23% among films), against a bar of 11% and 64% for predicting no change", "least_change_taken_as_resolved": "26%"}, "refractive index": {"bar": "missed, with an error in a change of 4.1% among films, against a bar of 3.5% and 19% for predicting no change", "least_change_taken_as_resolved": "7%"}, "dielectric constant κ": {"bar": "missed, with an error in a change of 37% (45% among films), against a bar of 15% and 90% for predicting no change", "least_change_taken_as_resolved": "57%"}, "mean bond length": {"bar": "missed, with an error in a change of 2.7% among films, against a bar of 2% and 22% for predicting no change", "least_change_taken_as_resolved": "4%"}, "mean coordination number": {"bar": "missed, with an error in a change of 13% (15% among films), against a bar of 10% and 69% for predicting no change", "least_change_taken_as_resolved": "17%"}}}, "atoms_in_the_cell": {"Ga": 5, "In": 19, "O": 60, "Sn": 12}, "density_g_per_cm3": 6.549, "youngs_modulus_gpa": 92.218, "mean_coordination": 5.528, "mean_bond_length_angstrom": 2.087, "formation_energy_ev_per_atom": -1.8, "bulk_modulus_gpa": 107.761, "shear_modulus_gpa": 33.969, "failures": [], "structure_from_the_learned_potential": {"cubic_cell_side_angstrom": 10.779, "positions_angstrom": {"Ga": [[2.04, 9.845, 10.543], [6.524, 1.223, 3.609], [0.909, 9.855, 7.562], [9.383, 1.83, 3.628], [3.617, 8.136, 8.026]], "In": [[6.884, 2.946, 0.179], [6.547, 7.58, 6.201], [2.733, 10.069, 4.424], [9.925, 9.659, 4.96], [3.766, 2.719, 4.413], [2.859, 3.925, 0.7], [1.354, 6.99, 5.541], [8.4, 1.522, 6.876], [7.03, 5.174, 8.536], [2.298, 5.198, 8.13], [5.31, 9.98, 9.486], [8.036, 10.733, 0.792], [8.19, 7.48, 0.238], [1.107, 1.257, 2.166], [3.857, 6.682, 3.462], [9.019, 6.661, 4.115], [4.189, 2.727, 8.843], [9.529, 4.334, 6.479], [1.052, 1.927, 6.678]], "O": [[9.192, 0.255, 9.82], [10.144, 2.604, 7.837], [6.126, 3.4, 9.159], [7.645, 3.488, 6.976], [8.035, 1.243, 2.523], [7.983, 8.636, 4.596], [3.728, 4.88, 9.708], [9.547, 10.437, 6.954], [9.686, 2.254, 5.361], [6.933, 0.737, 5.333], [1.225, 10.538, 5.832], [1.722, 2.725, 4.934], [4.507, 7.824, 9.593], [0.821, 3.401, 10.671], [2.604, 8.123, 4.26], [10.657, 7.843, 4.288], [7.764, 5.78, 5.523], [9.8, 6.141, 0.285], [5.277, 4.517, 1.174], [10.47, 0.282, 3.451], [5.139, 7.429, 1.858], [2.953, 6.829, 7.0], [7.02, 0.26, 7.932], [2.338, 5.486, 4.382], [2.837, 0.288, 2.622], [3.76, 2.164, 0.125], [1.171, 6.408, 9.482], [9.67, 8.331, 9.606], [6.729, 6.2, 10.324], [10.483, 2.874, 2.521], [7.141, 9.252, 10.091], [4.946, 2.833, 6.192], [1.055, 0.71, 8.399], [5.101, 2.142, 2.84], [9.059, 5.326, 8.394], [5.021, 4.908, 4.091], [5.065, 9.14, 7.235], [0.242, 8.212, 7.046], [8.023, 7.881, 7.589], [8.16, 8.9, 1.764], [3.839, 10.126, 0.189], [2.414, 3.115, 2.568], [2.933, 6.064, 1.214], [0.522, 5.292, 2.001], [2.431, 3.182, 7.827], [7.152, 3.334, 4.086], [2.245, 9.216, 8.752], [6.227, 0.961, 0.31], [0.472, 5.559, 6.974], [5.679, 5.739, 7.075], [4.392, 0.73, 8.312], [4.045, 0.622, 5.163], [5.791, 10.369, 2.736], [0.97, 0.572, 0.238], [9.053, 2.736, 10.525], [7.521, 6.512, 2.67], [7.988, 4.099, 1.513], [5.394, 7.831, 4.5], [10.167, 4.918, 4.534], [1.29, 8.653, 0.933]], "Sn": [[4.773, 6.33, 0.141], [1.02, 4.193, 3.663], [6.272, 4.29, 5.723], [10.278, 6.87, 8.369], [1.029, 6.771, 0.679], [8.44, 9.603, 8.507], [5.378, 0.426, 6.611], [9.929, 4.171, 0.873], [6.54, 4.728, 2.726], [4.469, 0.757, 1.462], [10.647, 1.751, 9.675], [6.58, 8.483, 3.017]]}}, "structure_relaxed_by_dft": {"cubic_cell_side_angstrom": 10.761, "positions_angstrom": {"Ga": [[2.029, 9.842, 10.524], [6.508, 1.218, 3.6], [0.901, 9.833, 7.546], [9.338, 1.849, 3.623], [3.621, 8.126, 8.002]], "In": [[6.89, 2.905, 0.184], [6.515, 7.571, 6.2], [2.762, 10.033, 4.421], [9.9, 9.646, 4.938], [3.76, 2.733, 4.404], [2.87, 3.919, 0.693], [1.347, 6.975, 5.528], [8.398, 1.516, 6.88], [7.014, 5.158, 8.53], [2.306, 5.19, 8.113], [5.309, 9.973, 9.48], [8.053, 10.707, 0.783], [8.167, 7.468, 0.238], [1.102, 1.259, 2.189], [3.845, 6.659, 3.445], [8.998, 6.651, 4.099], [4.187, 2.722, 8.822], [9.52, 4.327, 6.477], [1.064, 1.916, 6.661]], "O": [[9.19, 0.254, 9.788], [10.135, 2.602, 7.833], [6.125, 3.377, 9.156], [7.637, 3.477, 6.969], [8.007, 1.261, 2.483], [7.958, 8.627, 4.593], [3.738, 4.877, 9.681], [9.54, 10.414, 6.941], [9.679, 2.251, 5.361], [6.936, 0.73, 5.325], [1.234, 10.512, 5.812], [1.717, 2.714, 4.913], [4.523, 7.817, 9.57], [0.824, 3.43, 10.639], [2.584, 8.096, 4.22], [10.635, 7.832, 4.272], [7.742, 5.776, 5.512], [9.777, 6.13, 0.259], [5.242, 4.516, 1.182], [10.423, 0.291, 3.438], [5.127, 7.437, 1.844], [2.951, 6.82, 6.971], [7.009, 0.26, 7.929], [2.342, 5.463, 4.382], [2.836, 0.291, 2.627], [3.75, 2.148, 0.118], [1.187, 6.401, 9.476], [9.665, 8.321, 9.589], [6.713, 6.181, 10.314], [10.453, 2.886, 2.517], [7.138, 9.228, 10.074], [4.959, 2.807, 6.196], [1.069, 0.709, 8.39], [5.09, 2.15, 2.826], [9.046, 5.307, 8.39], [5.003, 4.877, 4.094], [5.055, 9.134, 7.188], [0.23, 8.184, 7.032], [7.997, 7.857, 7.582], [8.148, 8.886, 1.772], [3.831, 10.095, 0.196], [2.404, 3.119, 2.555], [2.92, 6.067, 1.215], [0.491, 5.32, 2.025], [2.435, 3.174, 7.796], [7.154, 3.316, 4.078], [2.236, 9.19, 8.74], [6.216, 0.926, 0.301], [0.484, 5.537, 6.971], [5.654, 5.719, 7.069], [4.376, 0.725, 8.298], [4.037, 0.639, 5.158], [5.764, 10.346, 2.745], [0.972, 0.595, 0.25], [9.048, 2.714, 10.526], [7.491, 6.498, 2.663], [7.972, 4.106, 1.503], [5.37, 7.802, 4.488], [10.149, 4.919, 4.54], [1.257, 8.653, 0.935]], "Sn": [[4.762, 6.329, 0.139], [1.012, 4.192, 3.656], [6.267, 4.281, 5.718], [10.272, 6.845, 8.371], [1.023, 6.768, 0.687], [8.43, 9.577, 8.488], [5.374, 0.447, 6.602], [9.911, 4.174, 0.873], [6.521, 4.707, 2.719], [4.456, 0.752, 1.46], [10.643, 1.756, 9.661], [6.56, 8.471, 3.015]]}}, "run_times": ["melt and quench on the learned potential PET-MAD-S 1.6 (with VASP's single points, to correct its pressure), 6 runs (96 to 104 atoms): 3,255 to 8,812 s each on 16 vCPUs (AMD EPYC).", "r²SCAN+rVV10 relaxation in VASP, 6 runs (96 to 104 atoms): 1,119 to 6,099 s each on 16 vCPUs (AMD EPYC, Intel Xeon).", "r²SCAN response to a field in VASP, 4 runs (96 to 104 atoms): 1,457 to 5,058 s each on 16 vCPUs (AMD EPYC, Intel Xeon).", "r²SCAN+rVV10 force constants in VASP, 4 runs (96 to 104 atoms): 1,446 to 2,026 s each on 16 vCPUs (AMD EPYC, Intel Xeon).", "r²SCAN+rVV10 elastic constants in VASP, 6 runs (96 to 104 atoms): 2,475 to 3,928 s each on 16 vCPUs (AMD EPYC, Intel Xeon).", "HSE06 levels in VASP, 4 runs (96 to 104 atoms): 181 to 404 s each on 16 vCPUs (AMD EPYC, Intel Xeon).", "r²SCAN optical spectrum in VASP, 4 runs (96 to 104 atoms): 1,338 to 2,959 s each on 16 vCPUs (AMD EPYC, Intel Xeon)."]}